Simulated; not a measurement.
{"material": "PtSTe on WS₂", "family": "stacked monolayers of transition-metal dichalcogenides", "design": {"first": "WS2", "second": "PtSTe"}, "what": "The band offsets of one monolayer on another. The barrier for an electron is the second sheet's conduction edge less the first's, and for a hole the first's valence edge less the second's. Where a sheet's two faces are of different elements, the one named last faces the other sheet. A polar sheet's free structure may be given either way up. No sheet's stability was tested. Structures are Cartesian, in Å.", "method": "Each free sheet is relaxed in r²SCAN+rVV10 within its structure type, after a rough relaxation in PBEsol. Its band edges against the vacuum are HSE06's, with r²SCAN's shift by spin–orbit coupling. A slightly strained common cell, relaxed in r²SCAN+rVV10, adds the dipole that joining makes. It stands for a twisted or incommensurate stack, on which the spacing and binding depend. The sheets' mixing of states and screening of each other are left out, as are excitons, and an alloy is one ordered cell. All is in VASP, without spin polarisation.", "check_against_measurements": {"summary": "Five measured barriers for electrons, all between dichalcogenides of Mo, W or Pt, were missed by 0.07 eV on average, and the difference between two that share a sheet by 0.13 eV, against 0.29 for predicting no change. Three are differences of excitons' energies that neglect their binding, so are probably too small (Baranowski 2017, Catanzaro 2023, Zhao 2024), one is converted from a valence offset (Li 2021, with Goryca 2019's gaps), and the only one from tunnelling spectra was missed by 0.26 eV (Zhang 2025). No polar sheet, no sheet of Zr, Hf or Pd, and no gap or binding energy was checked.", "properties": {"barrier for electrons": {"bar": "missed, with only five measured junctions and four independent changes, where it asks for six of each (their error in a change was 0.13 eV, against 0.29 for predicting none)", "least_change_taken_as_resolved": "0.3 eV"}}, "failed": {"barrier for holes": "an error in a change of 1.12 eV, against a bar of 0.35 and 1.07 for predicting no change, mostly through three doubtful measurements among nine"}}, "caution": "Some of these results are doubtful; see the notes after them.", "first": {"name": "WS2", "formula": "WS2", "structure_type": "trigonal prisms, like MoS₂", "edges_against_the_facing_vacuum_eV": {"r2SCAN": {"valence": -5.894, "conduction": -3.929}, "HSE06": {"valence": -6.093, "conduction": -3.777}, "HSE06_with_spin_orbit_shift": {"valence": -5.878, "conduction": -3.834}}, "edges_in_this_cell's_zone": ["K", "K"], "gap_eV": 2.044, "least_direct_gap_eV": 2.044, "vacuum_rise_from_far_to_facing_side_eV": -0.0, "before_relaxing": {"symbols": ["S", "W", "S"], "cell": [[3.1702, 0.0, 0.0], [-1.5851, 2.745474, 0.0], [0.0, 0.0, 17.166287]], "positions": [[0.0, 1.830316, 7.0], [0.0, 0.0, 8.583144], [0.0, 1.830316, 10.166287]]}, "relaxed": {"symbols": ["S", "W", "S"], "cell": [[3.173337, 0.0, 0.0], [-1.586668, 2.74819, 0.0], [0.0, 0.0, 17.126216]], "positions": [[-0.0, 1.832127, 7.0], [-0.0, 0.0, 8.563108], [-0.0, 1.832127, 10.126216]]}}, "second": {"name": "PtSTe", "formula": "PtTeS", "structure_type": "octahedra, like CdI₂", "edges_against_the_facing_vacuum_eV": {"r2SCAN": {"valence": -4.989, "conduction": -3.911}, "HSE06": {"valence": -5.158, "conduction": -3.717}, "HSE06_with_spin_orbit_shift": {"valence": -4.976, "conduction": -3.746}}, "edges_in_this_cell's_zone": ["Γ", "K"], "gap_eV": 1.23, "least_direct_gap_eV": 1.786, "vacuum_rise_from_far_to_facing_side_eV": -1.621, "before_relaxing": {"symbols": ["S", "Pt", "Te"], "cell": [[3.4463, 0.0, 0.0], [-1.72315, 2.984583, 0.0], [0.0, 0.0, 17.243592]], "positions": [[-0.0, 1.989722, 7.0], [0.0, 0.0, 8.359818], [1.72315, 0.994861, 10.243592]]}, "relaxed": {"symbols": ["S", "Pt", "Te"], "cell": [[3.755893, 0.0, 0.0], [-1.877947, 3.252699, 0.0], [0.0, 0.0, 16.6527]], "positions": [[-0.0, 2.168466, 7.0], [-0.0, 0.0, 8.208981], [1.877947, 1.084233, 9.6527]]}}, "alignment": "type I, with both carriers lowest in PtSTe", "barriers_from_first_into_second_eV": {"electron": -0.009, "hole": -0.805}, "stack": {"principal_strains": [[0.0126, 0.0126], [-0.0121, -0.0121]], "spacing_A": 3.625, "rigid_binding_meV_per_A2": 16.15, "rise_of_second_sheet_by_the_dipole_eV": -0.097, "before_relaxing": {"symbols": ["S", "W", "S", "S", "W", "S", "S", "W", "S", "S", "W", "S", "S", "Pt", "Te", "S", "Pt", "Te", "S", "Pt", "Te"], "cell": [[6.426526, 0.0, 0.0], [-3.213262, 5.565534, 0.0], [0.0, 0.0, 23.270916]], "positions": [[-0.0, 1.855179, 7.0], [0.0, 0.0, 8.563108], [-0.0, 1.855179, 10.126216], [-1.606631, 4.637946, 7.0], [-1.606631, 2.782767, 8.563108], [-1.606631, 4.637946, 10.126216], [3.213263, 1.855179, 7.0], [3.213263, 0.0, 8.563108], [3.213263, 1.855179, 10.126216], [1.606631, 4.637946, 7.0], [1.606632, 2.782767, 8.563108], [1.606631, 4.637946, 10.126216], [2.452175, 0.17, 16.270916], [3.523263, 2.025178, 15.061935], [1.381087, 2.025178, 13.618216], [-0.761088, 2.025178, 16.270916], [0.31, 3.880356, 15.061935], [-1.832175, 3.880357, 13.618216], [2.452175, 3.880356, 16.270916], [0.31, 0.17, 15.061935], [4.59435, 0.17, 13.618216]]}, "relaxed": {"symbols": ["S", "W", "S", "S", "W", "S", "S", "W", "S", "S", "W", "S", "S", "Pt", "Te", "S", "Pt", "Te", "S", "Pt", "Te"], "cell": [[6.426526, 0.0, 0.0], [-3.213262, 5.565534, 0.0], [0.0, 0.0, 23.426592]], "positions": [[-0.000373, 1.855095, 7.000846], [-0.001093, 0.000302, 8.549283], [-0.003368, 1.855397, 10.101278], [-1.606416, 4.638491, 7.0], [-1.60681, 2.783981, 8.549966], [-1.604868, 4.642458, 10.094495], [3.213597, 1.855271, 7.001376], [3.215143, 0.000797, 8.549393], [3.214513, 1.855755, 10.105524], [1.606807, 4.637234, 7.00053], [1.606414, 2.780601, 8.550044], [1.607324, 4.632555, 10.098454], [2.451443, 0.168639, 16.426592], [3.522422, 2.024832, 15.203735], [1.38589, 2.026031, 13.722429], [-0.759342, 2.025572, 16.426546], [0.309743, 3.880145, 15.198598], [-1.834248, 3.873774, 13.727484], [2.451772, 3.882167, 16.426562], [0.309327, 0.170272, 15.197194], [4.591699, 0.17527, 13.724441]]}}, "notes_on_the_results": {"warnings": ["One barrier is too near zero for this method to settle the type of alignment."]}, "run_times": ["r²SCAN+rVV10 relaxation of a free sheet in VASP, on 10×10 k-points (3 atoms): 177 s on 16 vCPUs (AMD EPYC).", "r²SCAN and HSE06 bands of a free sheet in VASP, on 18×18 k-points (3 atoms): 328 s on 16 vCPUs (AMD EPYC).", "r²SCAN bands of a free sheet with spin–orbit coupling in VASP, on 36×36 k-points (3 atoms): 400 s on 16 vCPUs (AMD EPYC).", "r²SCAN+rVV10 relaxation of a free sheet in VASP, on 8×8 k-points (3 atoms): 341 s on 16 vCPUs (Intel Xeon).", "r²SCAN and HSE06 bands of a free sheet in VASP, on 12×12 k-points (3 atoms): 122 s on 16 vCPUs (AMD EPYC).", "r²SCAN bands of a free sheet with spin–orbit coupling in VASP, on 24×24 k-points (3 atoms): 206 s on 16 vCPUs (Intel Xeon).", "r²SCAN+rVV10 search for the stack's spacing in VASP, on 4×4 k-points (21 atoms): 1,797 s on 16 vCPUs (AMD EPYC).", "r²SCAN+rVV10 relaxation of the stack in VASP, on 4×4 k-points (21 atoms): 945 s on 16 vCPUs (AMD EPYC).", "r²SCAN+rVV10 energy and dipole of the stack in VASP, on 4×4 k-points (21 atoms): 400 s on 16 vCPUs (AMD EPYC).", "r²SCAN+rVV10 energy and dipole of the stack's lower sheet in VASP, on 4×4 k-points (12 atoms): 249 s on 16 vCPUs (Intel Xeon).", "r²SCAN+rVV10 energy and dipole of the stack's upper sheet in VASP, on 4×4 k-points (9 atoms): 135 s on 16 vCPUs (AMD EPYC)."]}